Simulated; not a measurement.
{"reaction": "InMe3(py) → InMe3 + pyridine", "what": "Loss of py from trimethyl(pyridine)indium as a neutral molecule, in the gas", "ligands": {"Me": "methyl", "py": "pyridine"}, "about": "Each species is calculated as one uncharged molecule in vacuum, in its lowest form found, whatever its form in a real solid, liquid or vapour. Molecules are chosen to fill series, and some have never been made.", "series": ["Loss of py from MMe3(py) as a neutral molecule, in the gas", "Loss of L from InMe3L as a neutral molecule, in the gas", "Loss of py from In(py)Z3 as a neutral molecule, in the gas"], "method": {"program": "The DFT code, in Gaussian basis sets, with all electrons and scalar relativity (X2C).", "structures": "Shapes, conformers and spins were searched with the learned potential OrbMol-v2. The lowest few of each spin were then relaxed in PBE0-D3(BJ), which also gave the harmonic vibrations. That used x2c-TZVPPall on C and H, and the energies' basis on other atoms.", "energies": "Single points on those structures, each with a search for lower electronic states, in x2c-TZVPPall (quadruple zeta from K on) with added diffuse functions, and with no counterpoise correction. Open shells are unrestricted, and so is a singlet where that lowers it. Each species has the spin that is lowest in ωB97M-V, which is the main method. ωB97M(2) is a double hybrid.", "CCSD(T)": "On restricted Hartree–Fock orbitals, in x2c-TZVPPall, plus MP2's change on going to x2c-QZVPPall with added diffuse functions. Hf to Hg instead have cc-pwCVTZ-PP and cc-pwCVQZ-PP, with core potentials. The valence is correlated, with any shells just under it, and the rest is frozen. It isn't extrapolated to a complete basis.", "thermal_terms": "An ideal gas at 1 bar, of rigid rotors with PBE0-D3(BJ)'s unscaled harmonic vibrations. The entropy of modes under about 100 cm⁻¹ is damped by Grimme's formula. Only one conformer counts, so entropies and free energies of floppy molecules are rough. All the methods share these terms, and the spin–orbit shift.", "charges_and_bond_orders": "Intrinsic charges and spin populations come from the DFT code's own form of intrinsic atomic orbitals, and bond orders are Wiberg–Mayer indices in similar orbitals.", "spin_orbit_coupling": "Its shift is that of self-consistent two-component PBE0, in a triple-zeta basis with spin–orbit core potentials on heavy atoms. A light degenerate radical has its first-order lowering instead, and a free F, Cl or Br atom has its hydride's shift plus that lowering (an atom's from the DFT code's built-in PBE atom)."}, "check_against_measurements": "On 25 measured binding enthalpies of neutral ligands (mostly CO on transition metals, and amines and ethers on group 13), ωB97M-V is off by a mean of 13 kJ/mol (12%), and misses the marks that were set beforehand. Its changes between like molecules are 52% off, and 23 of the 27 clear ones have the right sign. The other methods' mean errors are PBE0-D3(BJ) 14% (a miss), r²SCAN-D4 17% (a miss), ωB97M(2) 27% (a miss), CCSD(T) 9.9% on 18. CCSD(T)'s leaves out 2 cases with a free Cu atom or opposed spins, withheld by a rule made after this check showed that such values can be far off.", "check_of_the_search": "Of 139 random reactions that were searched again, with 2.5 times the effort and other random starts, 0 of 263 species and 2 of 32 saddles came out over 4 kJ/mol lower. The largest fall in a barrier was 41 kJ/mol (13%). The reaction enthalpies moved by a mean of 0.1 kJ/mol (0.04%). That leaves out 1 whose repeat hadn't ended.", "products_less_reactants": {"enthalpy_at_298_K_kJ_per_mol": {"ωB97M-V": 71.4, "PBE0-D3(BJ)": 68.5, "r²SCAN-D4": 72.3, "ωB97M(2)": 74.4, "CCSD(T)": 74.5}, "agreement": "The 5 values agree on its sign. They span 6 kJ/mol, or 8% of ωB97M-V's.", "its_parts_kJ_per_mol": {"ωB97M-V electronic energy": 77.5, "spin–orbit shift": -0.2, "PBE0-D3(BJ) zero-point energy": -4.9, "heating to 298 K": -1.0}, "PBE0-D3(BJ)_entropy_at_298_K_J_per_mol_K": 154, "ωB97M-V_Gibbs_energy_at_1_bar_kJ_per_mol": {"298 K": 25, "500 K": -7, "700 K": -39}, "D3(BJ)_dispersion's_part_of_PBE0's_value_kJ_per_mol": 15.5}, "the_broken_bond_in_PBE0-D3(BJ)": {"ligand": "py", "distances_Å": {"In–N": 2.402}, "bond_order": 0.33, "relaxed_force_constant_N_per_m": 57, "ligand's_intrinsic_charge_e": 0.2, "ligand's_Bader_charge_e": 0.08, "electronic_energy_to_part_the_unrelaxed_fragments_kJ_per_mol": 83, "their_relaxation_afterwards_kJ_per_mol": {"the rest": -8, "the ligand": -1}}, "ceilings_on_the_rate": {"method": "A rough ceiling, as no path was searched: the equilibrium constant, times the rate at which the two products would rejoin if every collision of hard spheres 5 Å across did so, and at most kT/h. A barrier to rejoining, a change of spin or the need to line up makes the real rate lower, perhaps by powers of ten. It's the forward rate alone, in the high-pressure limit, so a small molecule at a reactor's pressure can be far slower, and a surface far faster. The rates aren't checked against measurements, and an error of 10 kJ/mol changes one 8-fold at 300 °C. The methods share their entropies, whose error can be tenfold too, and isn't in the spread.", "200 °C": {"log10_of_the_rate_per_s": {"ωB97M-V": 10.1, "PBE0-D3(BJ)": 10.4, "r²SCAN-D4": 10.0, "ωB97M(2)": 9.7, "CCSD(T)": 9.7}, "spread_across_methods_in_powers_of_ten": 0.7, "in_ωB97M-V": {"set_by": "the products' parting", "ΔH_kJ_per_mol": 69, "log10_of_the_prefactor_of_exp(−ΔH/RT)_per_s": 17.6}}, "300 °C": {"log10_of_the_rate_per_s": {"ωB97M-V": 11.4, "PBE0-D3(BJ)": 11.7, "r²SCAN-D4": 11.3, "ωB97M(2)": 11.1, "CCSD(T)": 11.1}, "spread_across_methods_in_powers_of_ten": 0.5, "in_ωB97M-V": {"set_by": "the products' parting", "ΔH_kJ_per_mol": 67, "log10_of_the_prefactor_of_exp(−ΔH/RT)_per_s": 17.5}}, "400 °C": {"log10_of_the_rate_per_s": {"ωB97M-V": 12.4, "PBE0-D3(BJ)": 12.6, "r²SCAN-D4": 12.3, "ωB97M(2)": 12.1, "CCSD(T)": 12.1}, "spread_across_methods_in_powers_of_ten": 0.5, "in_ωB97M-V": {"set_by": "the products' parting", "ΔH_kJ_per_mol": 66, "log10_of_the_prefactor_of_exp(−ΔH/RT)_per_s": 17.5}}}, "species": [{"species": "InMe3(py)", "name": "trimethyl(pyridine)indium", "formula": "C8H14InN", "spin": "singlet", "starts_relaxed": {"by the learned potential": 40, "by DFT, until clearly higher": 2}, "in_PBE0-D3(BJ)": {"bonds_to_the_centre": [{"ligand": "Me", "count": 3, "distances_Å": {"In–C": 2.177}, "bond_order": 0.82, "relaxed_force_constant_N_per_m": 178, "ligand's_intrinsic_charge_e": -0.37}, {"ligand": "py", "count": 1, "distances_Å": {"In–N": 2.402}, "bond_order": 0.33, "relaxed_force_constant_N_per_m": 57, "ligand's_intrinsic_charge_e": 0.2}], "angles_degrees": {"C–In–C": [118, 119], "C–In–N": [96, 97]}, "centre's_charge_e": {"intrinsic": 0.92, "Bader": 1.29}, "dipole_moment_D": 5.68, "highest_filled_level_eV": -6.27, "orbital_gap_eV": 4.53, "zero_point_energy_kJ_per_mol": 515.4, "entropy_at_298_K_J_per_mol_K": 506, "strongest_harmonic_infrared_bands_[cm⁻¹,km/mol]": [[491, 92], [697, 110], [713, 77], [3039, 86], [3127, 125]], "atoms_Å": "In 0.000 0.000 0.000; C 1.899 0.953 -0.477; H 1.965 1.940 -0.015; H 2.739 0.350 -0.128; H 2.006 1.083 -1.556; C -0.142 -2.172 -0.119; H -0.483 -2.476 -1.112; H -0.863 -2.556 0.607; H 0.822 -2.654 0.057; C -1.822 1.191 -0.125; H -2.259 1.112 -1.123; H -1.630 2.250 0.064; H -2.569 0.838 0.590; C 0.791 -0.883 3.064; C 0.953 -0.852 4.438; C 0.482 0.247 5.137; C -0.132 1.272 4.437; C -0.251 1.159 3.064; N 0.202 0.104 2.392; H 1.134 -1.723 2.472; H 1.437 -1.677 4.943; H 0.592 0.303 6.213; H -0.517 2.148 4.943; H -0.731 1.930 2.472"}}, {"species": "InMe3", "name": "trimethylindium (TMIn)", "formula": "C3H9In", "spin": "singlet", "starts_relaxed": {"by the learned potential": 16, "by DFT, until clearly higher": 1}, "in_PBE0-D3(BJ)": {"bonds_to_the_centre": [{"ligand": "Me", "count": 3, "distances_Å": {"In–C": 2.163}, "bond_order": 0.84, "relaxed_force_constant_N_per_m": 185, "ligand's_intrinsic_charge_e": -0.34}], "angles_degrees": {"C–In–C": [119, 120, 121]}, "centre's_charge_e": {"intrinsic": 1.01, "Bader": 1.24}, "dipole_moment_D": 0.01, "highest_filled_level_eV": -7.01, "orbital_gap_eV": 6.14, "zero_point_energy_kJ_per_mol": 276.3, "entropy_at_298_K_J_per_mol_K": 379, "strongest_harmonic_infrared_bands_[cm⁻¹,km/mol]": [[504, 98], [710, 58], [732, 129], [3048, 50], [3151, 37]], "atoms_Å": "In 0.000 0.000 0.000; C -2.082 -0.588 -0.001; H -2.201 -1.500 0.588; H -2.418 -0.807 -1.016; H -2.722 0.183 0.427; C 0.680 1.683 1.179; H -0.148 2.204 1.658; H 1.224 2.389 0.549; H 1.369 1.337 1.953; C 1.444 -1.121 -1.160; H 2.089 -1.691 -0.488; H 0.962 -1.818 -1.846; H 2.083 -0.446 -1.732"}}, {"species": "pyridine", "name": "pyridine", "formula": "C5H5N", "smiles": "c1ccncc1", "spin": "singlet"}], "run_times": ["search over shapes, conformers and spins, with the learned potential OrbMol-v2, 3 runs (11 to 24 atoms): 12 to 239 s each on 4 vCPUs (AMD EPYC).", "PBE0-D3(BJ) relaxations and vibrations, in the DFT code (24 atoms): 478 s on 8 vCPUs (AMD EPYC).", "single points in four functionals, with PBE0's charges and bond orders, in the DFT code (24 atoms): 215 s on 8 vCPUs (AMD EPYC).", "PBE0-D3(BJ) relaxations and vibrations, in the DFT code, 2 runs (11 to 13 atoms): 23 to 58 s each on 4 vCPUs (AMD EPYC).", "single points in four functionals, with PBE0's charges and bond orders, in the DFT code, 2 runs (11 to 13 atoms): 44 to 92 s each on 4 vCPUs (AMD EPYC).", "PBE0 single points without and with spin–orbit coupling, in the DFT code (24 atoms): 24 s on 8 vCPUs (AMD EPYC).", "CCSD(T) in a triple-zeta basis, and MP2 in a quadruple-zeta one, in the DFT code (24 atoms): 23 s on one H200.", "PBE0 single points without and with spin–orbit coupling, in the DFT code, 2 runs (11 to 13 atoms): 5 s each on 4 vCPUs (AMD EPYC).", "CCSD(T) in a triple-zeta basis, and MP2 in a quadruple-zeta one, in the DFT code, 2 runs (11 to 13 atoms): 17 to 23 s each on 16 vCPUs (AMD EPYC).", "PBE0-D3(BJ) single points of the two unrelaxed fragments, in the DFT code (13 atoms): 11 s on 8 vCPUs (AMD EPYC)."]}